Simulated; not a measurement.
{"material": "amorphous Na₂Si₂O₅", "defect": "Sb in place of Si", "method": "These results are calculated by density functional theory, in the hybrid HSE06 unless a key names another functional. The film is modelled by 6 periodic cells, with no surface, which were chosen from 8 for a low energy, a wide gap and few dangling bonds. First the learned potential PET-MAD-S 1.6 quenched them from the melt at about 70 K/ps, with springs to keep hot anions from pairing. r²SCAN then aged each by keeping whichever of over 100 local disturbances lowered it, and r²SCAN+rVV10 relaxed it to zero stress. Plain r²SCAN then relaxed its atoms once more. Each site is a random Si atom of a cell. The film only relaxes about the defect, and isn't melted or annealed with it, so an impurity that was there during growth may be bonded otherwise. Our plane-wave PAW DFT code relaxed each charge at fixed volume and spin, first in r²SCAN (500 eV) from distorted starts and from the neighbouring charges' structures, and then in HSE06 (450 eV) from the best of those, at the k-point (¼, ¼, ¼), with Γ too for the band edges. Spin–orbit coupling and zero-point motion are left out. Charged cells have Kumagai and Oba's correction, and vertical levels that of Gake et al., both in our own code, with the film's dielectric constants from perturbation theory in r²SCAN, at Γ in one to three of its cells.", "known_error": "In our tests, mostly on vacancies, H and main-group guests in oxides and nitrides, a site's thermodynamic level in HSE06 moved by 0.05 eV in VASP at the same structures (root mean square), by 0.2 in a cell four times as large, and by 0.2 with 60% more starts, which moved a mean of six sites by 0.1. Most hardly moved, and a few by 1 eV or more. Those starts moved HSE06's vertical levels by 0.4 eV, and formation energies in both HSE06 and r²SCAN by 0.2, apart from two sites in Si₃N₄. Where we compared them, HSE06's gaps of such cells lay from about 1.5 eV under measured ones (SiO₂ and AlN) to about 1 over (Nb₂O₅), so whether a level near an edge is in a real film's gap isn't settled.", "check_against_measurements": "In HSE06, eleven vertical levels in amorphous oxides were 0.9 eV from measured absorption, photoemission and detrapping energies (root mean square), which misses our bar of 0.6, though an absorption also has the attraction that these leave out. The error in a change was 1.2 eV, against 2.1 for predicting none. HSE06's thermodynamic levels in two silicate glasses failed against redox potentials in melts: under 80% of pairs were in order, and changes were worse than predicting none. A melt compensates each charge and these cells don't, and the errors follow the defect's charge, by about 1 eV for each unit.", "warnings": ["Some of these results are doubtful; see the notes after them."], "definitions": "A level is the Fermi level at which two relaxed charges are equal in energy, whatever barrier lies between them. A vertical level keeps the atoms of its first charge, and has no attraction between electron and hole. Each method's edges are its own highest filled and lowest empty levels of the same cell with nothing added. They can be tail states, and they and the film's own traps can lie on the miscoordinated atoms that a fast quench leaves. U is the level at which a charge gains an electron less that at which it loses one. It is given only at sites where every carrier is on or beside the defect, and the spin on the Sb changes in both steps with no bond between anions made or broken, so its mean needn't be the difference of the mean levels. A carrier counts as spread if under about half of it lies in a sphere of 15 atoms' volume. So small a cell can't hold a shallow, hydrogen-like state. A state with no unpaired electron is spin-restricted. Each method has its own state of each charge, which is the lowest that it found, except that one with a spread carrier has to be 0.7 eV lower to count, and one with a carrier trapped elsewhere 0.5 eV. Charges that weren't tried can be lower, as the film itself can trap further carriers. A bond is any contact within 0.45 Å of the covalent radii's sum that no third atom bridges at over 80°. Formation energies have the Fermi level at the method's own valence edge, and exchange atoms with rhombohedral Sb and Si. They leave out what the glass itself gained, where undoing the defect shows a gain. If the Sb held all the change, its formal valence would be the charge plus 4. An atom's spin or share is that in its Voronoi cell.", "charges_tried": ["+1", "0", "−1"], "site": "1 of 6", "place_angstrom": [2.73, 7.0, 8.41], "bonds_of_the_Si_that_was_there_in_r2scan": "O at 1.57, O at 1.64, O at 1.66, O at 1.67 Å", "the_host_cells_atoms_by_number_of_bonds_in_r2scan": {"Na": {"3": 1, "4": 3, "5": 14, "6": 6}, "O": {"2": 11, "3": 17, "4": 27, "5": 4, "6": 1}, "Si": {"4": 24}}, "structure_before_relaxing_made_from_the_r2scan_host": {"lattice_angstrom": [[12.011, 0.877, -0.035], [0.851, 10.772, -0.012], [-0.029, -0.018, 11.236]], "positions_angstrom": {"Na1": [7.62, 5.84, 0.8], "Na2": [4.38, 6.25, 11.84], "Na3": [0.44, 5.68, 6.76], "Na4": [9.49, 5.07, 7.86], "Na5": [1.37, 4.68, 10.1], "Na6": [3.37, 4.4, 6.81], "Na7": [8.81, 5.29, 3.95], "Na8": [2.99, 1.57, 0.55], "Na9": [11.95, 12.07, 7.56], "Na10": [4.65, 8.24, 6.2], "Na11": [1.61, 8.76, 6.43], "Na12": [2.65, 6.57, 4.48], "Na13": [12.1, 2.17, -1.08], "Na14": [5.91, 3.42, 10.38], "Na15": [7.43, 7.71, 9.42], "Na16": [8.22, 2.58, 5.24], "Na17": [9.99, 9.94, 6.75], "Na18": [7.41, 7.35, 6.47], "Na19": [9.39, 4.0, -0.16], "Na20": [5.84, 5.14, 4.78], "Na21": [8.21, 1.32, 0.25], "Na22": [3.17, 0.9, 8.67], "Na23": [13.35, 8.02, 1.17], "Na24": [2.75, 2.25, 4.67], "O25": [2.9, 6.75, 6.87], "O26": [1.02, 2.99, 0.22], "O27": [11.37, 6.9, 0.41], "O28": [0.86, 3.0, 5.67], "O29": [11.98, 9.86, 7.82], "O30": [2.44, 3.03, 2.46], "O31": [2.97, 10.06, 2.32], "O32": [6.03, 1.63, 2.39], "O33": [4.93, 4.0, 1.95], "O34": [5.46, 0.33, 7.29], "O35": [7.12, 3.8, 3.55], "O36": [1.44, 3.99, 8.05], "O37": [7.44, 8.08, 2.08], "O38": [8.1, 9.16, 7.69], "O39": [4.92, 1.45, 10.61], "O40": [9.59, 5.55, 1.85], "O41": [5.16, 1.25, 4.84], "O42": [7.55, 5.03, 6.58], "O43": [-0.01, 1.89, 2.36], "O44": [8.94, 8.11, 11.31], "O45": [8.95, 1.47, 7.12], "O46": [3.0, 8.96, 4.74], "O47": [6.07, 5.99, 10.39], "O48": [7.32, 3.4, 0.89], "O49": [5.43, 4.53, 8.25], "O50": [5.05, 10.17, 0.7], "O51": [12.51, 8.03, 5.18], "O52": [4.84, 8.09, 2.28], "O53": [6.32, 9.97, 3.37], "O54": [1.2, 10.86, 4.17], "O55": [10.55, 5.5, 5.42], "O56": [10.64, 9.71, 4.36], "O57": [11.06, 7.59, 2.88], "O58": [12.94, 9.41, 2.99], "O59": [3.64, 6.04, 9.37], "O60": [7.41, 0.73, 9.11], "O61": [3.64, 2.17, 6.77], "O62": [1.14, 6.76, 8.88], "O63": [2.75, 10.77, 10.45], "O64": [0.85, 8.82, 10.41], "O65": [2.97, 8.58, 8.86], "O66": [9.48, 9.9, 2.0], "O67": [9.66, 1.99, 9.76], "O68": [7.73, 3.33, 8.65], "O69": [10.6, 2.93, 4.62], "O70": [3.7, 4.48, 4.32], "O71": [10.75, 8.28, 9.52], "O72": [2.85, 5.65, 2.03], "O73": [6.28, 7.47, 4.47], "O74": [10.83, 11.92, 2.89], "O75": [7.56, 10.33, 0.49], "O76": [11.12, 3.67, 7.22], "O77": [6.26, 2.77, 6.53], "O78": [9.43, 5.98, 9.9], "O79": [1.09, 1.25, 7.94], "O80": [6.3, 9.84, 9.55], "O81": [3.18, 8.37, 0.29], "O82": [0.23, 4.48, 2.38], "O83": [5.69, 7.16, 7.97], "O84": [7.67, 0.48, 4.11], "Si85": [0.84, 2.69, 7.38], "Si86": [5.29, 6.03, 8.99], "Si87": [8.54, 1.85, 8.61], "Si88": [7.32, 10.38, 8.34], "Si89": [12.15, 8.95, 9.09], "Si90": [2.09, 9.58, 3.62], "Si91": [4.02, 9.2, 1.42], "Si92": [8.34, 9.1, 1.18], "Si93": [6.07, 0.66, 3.66], "Si94": [2.45, 9.25, 10.28], "Si95": [5.08, 1.65, 6.42], "Si96": [6.21, 8.36, 3.17], "Si97": [0.93, 3.14, 1.79], "Si98": [10.13, 7.22, 10.57], "Si99": [-0.75, 1.09, 3.53], "Si100": [6.15, 10.74, 10.91], "Si101": [11.22, 4.1, 5.61], "Si102": [11.81, 8.59, 3.91], "Si103": [9.86, 10.7, 3.35], "Si104": [6.78, 3.99, 7.48], "Si105": [10.98, 6.28, 1.92], "Si106": [6.43, 3.26, 2.22], "Si107": [3.49, 4.37, 2.73], "Sb108": [2.73, 7.0, 8.41]}}, "gap_in_hse06_ev": 5.46, "gap_in_r2scan_ev": 4.35, "levels": [{"charges": "+1/0", "above_valence_edge_in_hse06_ev": 3.14, "below_conduction_edge_in_hse06_ev": 2.32, "above_valence_edge_in_r2scan_ev": 2.2}, {"charges": "0/−1", "above_valence_edge_in_hse06_ev": 2.23, "below_conduction_edge_in_hse06_ev": 3.24, "above_valence_edge_in_r2scan_ev": 1.4}, {"charges": "+1/−1", "above_valence_edge_in_hse06_ev": 2.68, "below_conduction_edge_in_hse06_ev": 2.78, "above_valence_edge_in_r2scan_ev": 1.8}], "vertical_levels": [{"from_charge": "+1", "to_charge": "0", "above_valence_edge_in_hse06_ev": 5.05, "below_conduction_edge_in_hse06_ev": 0.41}, {"from_charge": "0", "to_charge": "+1", "above_valence_edge_in_hse06_ev": 0.97, "below_conduction_edge_in_hse06_ev": 4.49}, {"from_charge": "0", "to_charge": "−1", "above_valence_edge_in_hse06_ev": 4.83, "below_conduction_edge_in_hse06_ev": 0.63}, {"from_charge": "−1", "to_charge": "0", "above_valence_edge_in_hse06_ev": 0.36, "below_conduction_edge_in_hse06_ev": 5.1}], "u_by_charge_in_hse06_ev": {"0": -0.91}, "states_in_hse06": [{"charge": "+1", "unpaired_electrons": 0, "lowest_of_the_charges_tried_at_fermi_levels": "below 2.68 eV", "formation_energy_in_r2scan_ev": 4.35, "correction_included_in_hse06_ev": 0.43, "bonds_of_the_added_Sb": "O at 1.83, O at 1.89, O at 1.93, O at 2.00, O at 2.03 Å", "shortest_new_or_shortened_unbridged_contacts_between_the_films_cations": ["Na3–Na17 at 3.49 Å"], "unpaired_electrons_tried_in_either_method": [0], "starts": {"HSE06": 1, "r²SCAN": 10}, "largest_force_ev_per_angstrom": 0.043, "relaxed_positions_of_atoms_that_moved_over_0.15_angstrom": {"Na1": [7.99, 5.55, 0.31], "Na2": [4.58, 6.2, 11.88], "Na3": [-0.9, 6.08, 6.78], "Na4": [9.33, 4.72, 8.29], "Na5": [0.05, 4.48, 10.08], "Na6": [3.61, 4.3, 6.42], "Na7": [8.7, 5.58, 3.68], "Na8": [2.9, 1.57, 0.35], "Na9": [12.16, 12.29, 7.22], "Na11": [1.58, 8.59, 6.45], "Na12": [2.4, 6.35, 4.37], "Na13": [12.05, 1.96, -1.15], "Na16": [8.28, 2.83, 5.25], "Na17": [9.93, 10.24, 6.76], "Na19": [9.8, 3.4, 0.79], "Na21": [8.01, 1.28, 0.13], "Na22": [3.1, 1.03, 8.6], "Na23": [13.49, 7.97, 1.13], "O25": [2.93, 6.46, 6.58], "O26": [0.67, 2.86, 0.26], "O27": [11.38, 7.15, 0.4], "O28": [1.04, 3.36, 5.77], "O29": [11.98, 10.1, 7.84], "O30": [2.45, 3.07, 2.26], "O31": [2.94, 9.87, 2.27], "O36": [1.72, 4.45, 8.22], "O37": [7.63, 8.18, 2.33], "O40": [9.74, 5.49, 1.7], "O43": [-0.05, 2.14, 2.65], "O45": [9.12, 1.75, 7.19], "O47": [5.59, 7.15, 7.99], "O51": [12.3, 8.01, 5.24], "O52": [4.99, 8.1, 2.17], "O55": [10.54, 5.49, 4.94], "O57": [10.91, 7.62, 2.91], "O59": [6.19, 5.92, 10.31], "O60": [7.55, 0.65, 9.04], "O62": [0.55, 6.74, 8.77], "O63": [2.83, 10.63, 10.12], "O65": [2.78, 8.28, 8.72], "O66": [9.52, 10.11, 1.95], "O67": [9.63, 2.11, 9.88], "O68": [7.59, 3.26, 8.73], "O69": [10.93, 2.84, 5.05], "O70": [3.78, 4.32, 4.2], "O71": [10.57, 8.85, 9.73], "O74": [10.82, 12.11, 3.1], "O76": [11.29, 4.51, 7.26], "O78": [9.72, 6.29, 9.72], "O79": [1.0, 1.85, 8.16], "O81": [3.3, 8.31, 0.16], "O82": [0.37, 4.69, 2.23], "O83": [3.71, 5.84, 9.59], "Si85": [0.93, 3.25, 7.46], "Si89": [12.02, 9.19, 9.12], "Si94": [2.53, 9.1, 10.12], "Si98": [10.14, 7.54, 10.58], "Si99": [-0.66, 1.15, 3.73], "Si101": [11.37, 4.36, 5.58], "Sb108": [2.39, 6.36, 8.33]}}, {"charge": "0", "unpaired_electrons": 1, "carriers": "on or beside the defect", "formation_energy_in_r2scan_ev": 6.55, "bonds_of_the_added_Sb": "O at 1.86, O at 1.98, O at 2.07, O at 2.08, O at 2.19 Å", "shortest_new_or_shortened_unbridged_contacts_between_the_films_cations": ["Na3–Na17 at 3.63 Å"], "atoms_with_most_spin": [{"atom": "Sb108", "spin": 0.39}, {"atom": "O62", "spin": 0.17, "from_the_added_atom_angstrom": 2.1, "bonds": "Si at 1.66, Sb at 2.07, Na at 2.27, Na at 2.69 Å"}, {"atom": "O83", "spin": 0.16, "from_the_added_atom_angstrom": 2.0, "bonds": "Si at 1.65, Sb at 1.98, Na at 2.32 Å"}], "other_minima": [{"uncorrected_energy_over_this_in_hse06_ev": 0.32, "unpaired_electrons": 1}], "unpaired_electrons_tried_in_either_method": [1], "starts": {"HSE06": 2, "r²SCAN": 17}, "largest_force_ev_per_angstrom": 0.032, "relaxed_positions_of_atoms_that_moved_over_0.15_angstrom": {"Na1": [8.07, 5.53, 0.3], "Na2": [4.62, 6.19, 11.86], "Na3": [-0.8, 6.0, 6.77], "Na4": [9.3, 4.77, 8.27], "Na5": [0.06, 4.48, 10.07], "Na6": [3.52, 4.3, 6.57], "Na7": [8.69, 5.57, 3.65], "Na8": [2.9, 1.62, 0.23], "Na9": [12.09, 12.27, 7.02], "Na10": [4.44, 8.05, 6.37], "Na11": [1.48, 8.41, 6.61], "Na12": [2.41, 6.31, 4.55], "Na13": [11.98, 1.91, -1.26], "Na16": [8.28, 2.83, 5.25], "Na17": [9.88, 10.25, 6.74], "Na19": [9.81, 3.33, 0.78], "Na21": [7.88, 1.29, 0.11], "Na22": [2.95, 0.78, 8.4], "Na23": [13.52, 7.92, 1.12], "O25": [2.84, 6.39, 6.85], "O26": [0.68, 2.83, 0.24], "O27": [11.39, 7.13, 0.38], "O28": [0.96, 3.3, 5.75], "O29": [11.86, 10.29, 7.9], "O30": [2.47, 3.07, 2.27], "O31": [2.99, 9.87, 2.4], "O36": [1.58, 4.29, 8.27], "O37": [7.63, 8.12, 2.38], "O39": [5.08, 1.46, 10.67], "O40": [9.78, 5.43, 1.69], "O43": [-0.03, 2.11, 2.62], "O44": [8.85, 8.0, 11.46], "O45": [9.07, 1.75, 7.17], "O46": [2.87, 8.8, 4.87], "O47": [5.71, 7.16, 7.99], "O50": [4.92, 10.27, 0.67], "O51": [12.3, 7.96, 5.2], "O52": [5.01, 8.11, 2.16], "O55": [10.52, 5.48, 4.92], "O59": [6.36, 5.91, 10.27], "O62": [0.32, 6.91, 8.52], "O63": [2.79, 10.67, 10.18], "O65": [2.82, 8.33, 8.78], "O66": [9.5, 10.06, 1.95], "O67": [9.58, 2.11, 9.9], "O68": [7.59, 3.28, 8.72], "O69": [10.84, 2.82, 4.97], "O70": [3.75, 4.32, 4.25], "O71": [10.49, 8.96, 9.83], "O72": [3.03, 5.72, 2.09], "O74": [10.84, 12.06, 3.02], "O75": [7.45, 10.2, 0.58], "O76": [11.19, 4.37, 7.22], "O78": [9.76, 6.34, 9.67], "O79": [0.92, 1.67, 8.02], "O82": [0.39, 4.68, 2.2], "O83": [3.9, 5.83, 9.68], "Si85": [0.85, 3.12, 7.44], "Si89": [11.91, 9.27, 9.09], "Si90": [2.07, 9.43, 3.68], "Si94": [2.48, 9.13, 10.15], "Si98": [10.16, 7.56, 10.57], "Si99": [-0.67, 1.12, 3.69], "Si101": [11.31, 4.31, 5.55], "Sb108": [2.3, 6.32, 8.63]}}, {"charge": "−1", "unpaired_electrons": 0, "carriers": "on or beside the defect", "lowest_of_the_charges_tried_at_fermi_levels": "above 2.68 eV", "formation_energy_in_r2scan_ev": 7.95, "correction_included_in_hse06_ev": 0.13, "bonds_of_the_added_Sb": "O at 1.89, O at 2.03, O at 2.07, O at 2.30, Na at 3.40 Å", "unpaired_electrons_tried_in_either_method": [0, 2], "starts": {"HSE06": 1, "r²SCAN": 33}, "largest_force_ev_per_angstrom": 0.035, "relaxed_positions_of_atoms_that_moved_over_0.15_angstrom": {"Na3": [0.52, 5.74, 6.93], "Na4": [9.44, 5.19, 8.0], "Na5": [0.62, 4.65, 9.97], "Na6": [3.32, 4.35, 6.64], "Na8": [3.02, 1.74, 0.34], "Na9": [11.97, 12.03, 7.42], "Na11": [1.67, 8.58, 6.69], "Na15": [8.3, 8.34, 9.31], "Na18": [7.61, 7.31, 6.39], "Na19": [9.57, 3.95, -0.03], "Na21": [8.03, 1.34, 0.06], "Na22": [3.05, 0.61, 8.46], "Na24": [2.61, 2.19, 4.54], "O25": [2.95, 6.6, 6.86], "O26": [0.84, 3.02, 0.22], "O27": [11.49, 7.1, 0.71], "O29": [11.85, 9.88, 7.9], "O34": [5.19, 0.4, 7.28], "O38": [8.0, 9.41, 7.41], "O39": [5.1, 1.44, 10.7], "O42": [7.59, 4.84, 6.17], "O44": [8.94, 7.83, 11.47], "O47": [7.67, 6.49, 8.46], "O49": [5.65, 4.8, 8.14], "O57": [11.0, 7.53, 3.15], "O59": [6.02, 5.91, 10.5], "O60": [7.33, 0.85, 8.93], "O61": [3.48, 2.17, 6.59], "O62": [0.92, 6.76, 8.98], "O65": [2.91, 8.73, 8.86], "O68": [7.82, 3.42, 8.47], "O71": [10.64, 8.5, 9.81], "O75": [7.62, 10.14, 0.42], "O78": [10.17, 5.85, 10.04], "O83": [5.15, 7.32, 8.34], "Si86": [6.19, 6.22, 8.95], "Si88": [7.21, 10.52, 8.19], "Si95": [4.95, 1.7, 6.34], "Si98": [10.34, 7.22, 10.77], "Si104": [6.85, 4.05, 7.31], "Si105": [11.03, 6.29, 2.1], "Sb108": [3.2, 6.72, 8.73]}}], "notes_on_the_results": {"warnings": ["HSE06 often shares a hole between two O in silica, as at five of our six sites of Al there, where spin resonance finds it on one."]}}